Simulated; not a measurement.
{"film": "amorphous In–Ga–Zn oxide (In:Ga:Zn = 2:3:1)", "defect": "one added H", "method": "Plane-wave PAW DFT in VASP 6.6.1, with the potentials In_d, Ga_d_GW, Zn, O and H, at 450 eV, in a periodic amorphous cell of about 72 metal atoms, made self-consistent at the one k-point (¼, ¼, ¼). Each run begins with a rough one in PBEsol, which in a charged cell gives a BRMIX warning, as it starts from neutral atoms. Every run is a single point at a structure that r²SCAN relaxed in our DFT code, in a cell that a learned potential had quenched. A defect's structure is a minimum from a search about one site. It needn't be the lowest there, nor its charge the stable one. The cell has one defect for about 100 O, and a uniform background cancels any charge. Its O are matched to the perfect film's by the least movement, which also names any vacant site, and a distance from the defect is from the nearest of that site and its H. r²SCAN and LAK are meta-GGAs, and HSE06 is a screened hybrid. A shift is a core electron's binding energy, as XPS sees it, less its element's mean in the perfect cell. An initial-state shift has no hole, and is that of the depth of r²SCAN's 1s level, for the metals too. A shift with the hole comes from the cost in total energy of taking an electron from one atom's O 1s, In 3d, Ga 2p or Zn 2p shell and out of the cell, while the valence electrons relax, without spin, and the atoms and the other core electrons are held. That cost less the 1s level's depth is set against its mean over eight O, or two atoms of that metal, drawn at random from the perfect cell, and the difference is added to the initial-state shift. A defect's cell is aligned with the perfect one on the levels of the half of the atoms that lie furthest from the defect. The atoms described are any hydroxyl's O, the nearest metal to any H on metal and, where electrons are trapped, the nearby metal or pair of metals whose spheres gain most s electrons in r²SCAN. Beside an H, those must also match the metals that hold the electrons in our DFT code. If that leaves no O or no metal, the most changed one is added, which is that within 4 Å whose 1s level the defect moves most, up or down. In, Ga and Zn count as bonded to O within 2.65, 2.35 and 2.5 Å, and to H within 2.45, 2.2 and 2.25, and H to O within 1.3.", "film's_making": "The film is modelled by 8 cubic, periodic and stoichiometric cells of 174 atoms, with no surface and no hydrogen of their own. A learned potential cooled each from a melt, at 10 K/ps from 1,900 to 700 K, at no pressure. r²SCAN relaxed the cells to zero pressure, though a cube keeps a shear stress of about 1 GPa, and aged them: it put a vacancy (neutral, and +2) or a proton at each O, or a hydride beside each metal atom, relaxed, undid that and relaxed again, and kept any form that was over 0.04 eV lower with no O–O or metal–metal bond. A wider search can still find lower ones. A sputtered or ALD film isn't made so, and its structure may differ.", "known_errors": "An initial-state shift can have the wrong sign beside a defect: in our first 450 or so defects, r²SCAN's hole added 0.4 to 1.0 eV at a hydroxyl, and took 0.3 to 1.0 eV from a metal with trapped electrons, 0.2 ± 0.1 from a hydride's metal and 0.1 ± 0.2 from an O beside a vacancy. Beside a charged defect that was alone, with no free carriers, the shifts would be roughly 0.2 eV higher for each positive charge and lower for each negative one, which can be 100% of them, and that isn't added. The few drawn atoms leave the zero of the shifts with a hole unsure by about 0.04 eV, or 8% of a shift of 0.5 eV. In five defects' cells, a cutoff of 600 eV or four k-points moved r²SCAN's shifts by at most 0.01 eV, or 2% of their mean size. Between gases, such shifts were within about 5% of those of PySCF with all electrons, though each metal had only two or three gases. No larger cell was tried, and no second code has repeated a film.", "lab_check": "Against hydroxyls' measured O 1s shifts in eight crystalline hydroxides and oxyhydroxides, r²SCAN's were 14% (0.16 eV) off on average, mostly too small, which passes our bar of 25%. LAK's and HSE06's were 12% off. In amorphous InGaZnO₄, ZnGa₂O₄ and ZnAl₂O₄, seven separations of O 1s from a metal's line, less the same in that metal's own oxide, were 92% (0.23 eV) off in r²SCAN, which misses that bar, though the sources themselves scatter by 0.1 to 0.3 eV. The shifts of metal–metal bonds in GaSe and InSe had the right sign and were 33% too small, but are too few for a test. No shift at a vacancy or a hydride was checked.", "series": "XPS shifts: added H atoms in amorphous In–Ga–Zn oxide (In:Ga:Zn = 2:3:1)", "cell": {"name": "cell 5, site 133, from a search of the whole cell", "atoms_with_no_defect": "In24 Ga36 Zn12 O102", "side_Å": 12.95, "film's_density_g/cm³": 5.81}, "charge": "−1", "hydrogen_is": "a hydroxyl", "atoms_within_4_Å_of_the_defect_or_described_below,_by_their_numbers_in_this_cell,_xyz_in_Å": "H 174: 0.00 0.00 0.00; O 91: 0.33 -0.04 -0.92; O 86: -0.48 0.77 1.82; In 10: -0.59 1.44 -2.11; O 117: 1.94 -1.48 1.14; O 143: -0.21 -2.80 -0.02; Ga 51: -1.26 -0.98 2.36; In 16: 2.75 -0.43 -0.66; O 153: -1.93 2.22 -0.27; Ga 28: -2.15 1.48 1.39; In 2: 0.31 -2.32 -1.97; O 135: -2.80 -0.28 1.38; Ga 34: 1.90 -0.81 2.87; O 133: 2.73 1.19 -2.04; O 81: 2.22 -1.73 -2.26; In 19: 0.64 2.46 2.68; O 105: 0.20 3.32 -1.67; Zn 68: 2.56 2.64 -0.67; Ga 40: 1.51 -3.38 0.88; O 101: 2.30 1.02 2.91; O 92: 1.55 3.45 0.94; Ga 25: -3.80 -0.92 0.00; O 116: -1.05 -1.57 -3.43; O 144: 3.70 1.31 0.38; Zn 66: -0.87 -3.23 2.73", "about_this_form": ["Unlike most, this form came from a search of the whole cell, and its H lies within 3.5 Å of the site.", "Its H is bonded as at charge +1, and metals nearby trap the two further electrons. Except in Ga-rich films with no In, such forms nearly always lie over their site's form at +1 in HSE06, even with the Fermi level at the conduction edge.", "The film doesn't go back once this defect is undone, so its changes include a lasting rearrangement."], "atoms": [{"line": "O 1s of atom 91", "is": "a hydroxyl's O", "neighbours_(and_how_many_O_each_metal_has)": "In at 2.11 Å (5 O), In at 2.46 Å (6 O), In at 2.51 Å (5 O); H at 0.977 Å", "from_the_defect_Å": 0.98, "in_the_perfect_film": "Ga at 1.83 Å (5 O), In at 2.04 Å (5 O), In at 2.18 Å (6 O)", "moved_from_there_Å": 0.35, "initial-state_shift_in_r²SCAN_eV": 0.78, "of_which_the_change_from_the_perfect_film_eV": 0.89, "shift_with_the_hole_eV": {"r²SCAN": 1.19, "LAK": 1.34, "HSE06": 1.21}}, {"line": "Ga 2p of atom 51", "is": "a metal with a share of the trapped electrons", "neighbours": "O at 1.96, 1.96 and 1.99 Å; nearest metal Zn at 2.32 Å", "from_the_defect_Å": 2.84, "in_the_perfect_film": "O at 1.83, 1.87, 1.96, 2.01 and 2.04 Å; nearest metal Ga at 2.84 Å", "moved_from_there_Å": 1.92, "s_electrons_gained_in_r²SCAN": 0.24, "initial-state_shift_in_r²SCAN_eV": -0.12, "of_which_the_change_from_the_perfect_film_eV": -0.27, "shift_with_the_hole_eV": {"r²SCAN": -0.54, "LAK": -0.58, "HSE06": -0.62}}, {"line": "Zn 2p of atom 66", "is": "a metal with a share of the trapped electrons", "neighbours": "O at 1.92, 1.93 and 1.98 Å; nearest metal Ga at 2.32 Å", "from_the_defect_Å": 4.32, "in_the_perfect_film": "O at 1.95, 1.98, 1.99 and 1.99 Å; nearest metal Ga at 2.91 Å", "moved_from_there_Å": 0.43, "s_electrons_gained_in_r²SCAN": 0.1, "initial-state_shift_in_r²SCAN_eV": -0.05, "of_which_the_change_from_the_perfect_film_eV": -0.24, "shift_with_the_hole_eV": {"r²SCAN": -0.64, "LAK": -0.75, "HSE06": -0.74}}], "other_atoms_within_4_Å": {"columns": "the atom (and its neighbours), its distance from the defect in Å, its initial-state shift in r²SCAN, and the change in that from the perfect film, in eV", "rows": ["O 86 (InGa2) 2.03 0.09 0.60", "In 10 (5 O) 2.62 0.47 0.24", "O 117 (InGa2Zn, was InGa3) 2.70 0.33 -0.47", "O 143 (InGa2, was InGa3) 2.81 -0.04 -0.62", "In 16 (6 O) 2.86 0.08 -0.06", "O 153 (In2Ga2, was InGa2) 2.95 0.73 0.79", "Ga 28 (4 O) 2.96 0.28 0.29", "In 2 (5 O, was 6 O) 3.06 0.04 -0.04", "O 135 (Ga3) 3.14 0.32 0.13", "Ga 34 (4 O, was 5 O) 3.53 0.28 0.16", "O 133 (InGaZn, was In2GaZn) 3.61 -0.61 0.00", "O 81 (In3) 3.62 -0.42 0.02", "In 19 (6 O) 3.69 -0.27 0.20", "O 105 (In2Ga, was In2GaZn) 3.72 0.19 0.00", "Zn 68 (4 O, was 5 O) 3.74 -0.20 0.25", "Ga 40 (5 O) 3.81 0.02 -0.19", "O 101 (In2Ga2) 3.84 0.42 0.17", "O 92 (In2GaZn) 3.90 0.08 0.22", "Ga 25 (4 O) 3.90 0.12 0.09", "O 116 (InGa2) 3.91 -0.10 0.17", "O 144 (InGa2Zn) 3.95 -0.01 -0.02"]}, "initial-state_shifts_in_r²SCAN_of_the_cell's_101_O_other_than_a_hydroxyl's": {"mean_change_from_the_perfect_film_of_the_12_within_4_Å_eV": 0.08, "greatest_eV": {"here": 0.75, "at_the_same_sites_in_the_perfect_film": 1.01}, "number_over_+0.8_eV": {"here": 0, "at_the_same_sites_in_the_perfect_film": 2}}, "rough_addition_to_the_shifts_beside_the_defect_if_it_were_alone,_with_no_background_or_free_carriers,_as_a_point_charge_in_the_film's_calculated_static_permittivity_eV": -0.2, "mean_seconds_for_one_hole_on_16_vCPUs,_with_the_last_two_starting_from_r²SCAN's_orbitals": {"the start in PBEsol": 281, "r²SCAN": 465, "LAK": 548, "HSE06": 2988}, "run_times": ["r²SCAN ground state, with core levels and field gradients, in VASP, 2 runs (174 to 175 atoms): 768 to 1,111 s each on 16 vCPUs (AMD EPYC, Intel Xeon).", "single points with a core hole in r²SCAN, then LAK, then HSE06, in VASP, 3 runs (175 atoms): 3,917 to 4,718 s each on 16 vCPUs (AMD EPYC, Intel Xeon).", "LAK ground state, with core levels and field gradients, in VASP (175 atoms): 625 s on 16 vCPUs (AMD EPYC).", "HSE06 ground state, with core levels and field gradients, in VASP (175 atoms): 3,498 s on 16 vCPUs (Intel Xeon)."]}